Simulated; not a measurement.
{"formula": "CaPtAl5", "space_group": "P4/mmm", "property": "electric field gradients and quadrupole couplings", "method": {"name": "r²SCAN", "program": "dft", "known_error": "These runs use's own PAW data, which differ from the ground state's."}, "notes": ["The gradients are for atoms at rest. Vzz is the tensor's principal value of largest size. A coupling is the size of eQVzz/h, for the isotope's tabulated quadrupole moment Q (Stone, IAEA, INDC(NDS)-0833, 2021). A site's number counts its element's sites in the structure's order.", "Spin–orbit coupling is left out, which can move the gradients at and beside Pt. In our tests it moved some heavy elements' by next to nothing, and Bi's in Bi₂Se₃ by over half.", "We haven't compared a gradient at Pt with measurement, so the known error doesn't cover it."], "caution": "Some of these results are doubtful; see the notes after them.", "structure": {"cell": {"a": 4.321, "c": 6.868}, "sites": [["Ca", "1a", 0, 0, 0], ["Pt", "1b", 0, 0, 0.5], ["Al", "1c", 0.5, 0.5, 0], ["Al", "4i", 0, 0.5, 0.2995]], "relaxed_in": "r²SCAN", "starting_structure": "a calculated one from the Alexandria database"}, "values": {"sites": {"Ca": {"Vzz_1e21_V_per_m2": 0.8, "asymmetry": 0.0, "isotope": "43Ca", "quadrupole_coupling_size_MHz": 0.791, "highest_NQR_line_MHz": 0.17}, "Pt": {"Vzz_1e21_V_per_m2": 5.25, "asymmetry": 0.0, "Vzz_axis": "along c"}, "Al1": {"Vzz_1e21_V_per_m2": 0.81, "asymmetry": 0.0, "isotope": "27Al", "quadrupole_coupling_size_MHz": 2.88, "highest_NQR_line_MHz": 0.864}, "Al2": {"Vzz_1e21_V_per_m2": 3.8, "asymmetry": 0.39, "isotope": "27Al", "quadrupole_coupling_size_MHz": 13.5, "highest_NQR_line_MHz": 3.92}}}, "ground_state": {"method": "r²SCAN", "program": "dft", "energy_above_hull_meV_per_atom": 95, "magnetic_order": "none"}, "notes_on_the_results": {"notes": ["By Löwdin's projections in the DFT code, Pt's d orbitals hold 8.99 electrons, and dxy + dx²−y² − (dxz + dyz)/2 − dz² is −0.04, with z along the axis of Vzz. These counts move charge from anions to cations, so they compare only between sites with like neighbours, and to about 0.03 electron. A positive imbalance makes Vzz more positive, but uneven p orbitals, which aren't counted, often outweigh it.", "The gradient at Pt is what is left of large parts that cancel.", "At Ca, Al1 and Al2, a coarser mesh of k-points may change the gradient by up to a quarter, or by 0.04 × 10²¹ V/m² where it is small."]}, "run_times": {"this_property": ["r²SCAN single point with electric field gradients (7 atoms, 3,072 k-points): 43 s on 4 vCPUs (Intel Xeon).", "r²SCAN single point with electric field gradients on a coarser k-mesh as a check (7 atoms, 1,440 k-points): 23 s on 4 vCPUs (Intel Xeon).", "r²SCAN single point (7 atoms, 640 k-points): 13 s on 4 vCPUs (Intel Xeon).", "Together these used 5.3 vCPU-minutes."]}}